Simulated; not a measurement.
{"series": "A molecule parts over two of the surface's atoms (the etchant: HF; the proton's relay: none; the earlier steps: 1 × HF on one anion; the atoms to which its halves are drawn: a cation and NH₂)", "what_changes": "the surface and its site", "about": "These values are gathered from the members' own records, and the series may have further members that aren't given here. A pair of members is compared in the methods that have both. The methods disagree on it if two put it in opposite orders, each by more than any stated margin, and it's otherwise too close to tell if one is within that margin. Signs are counted likewise. A percentage is null where the mean size is within the margin. Agreement between methods doesn't show that they're right.", "quantities": [{"quantity": "the barrier from the lowest earlier minimum on the surface to the saddle, in eV", "methods_and_checks": ["Plane-wave PAW DFT on slabs in VASP 6.6.1, with no zero-point terms. A learned potential proposed the structures, r²SCAN+rVV10 converged them, and any other method is a single point on those. This sort of step hasn't been checked against measurements. Where 17 saddles from the same search were set against experiments, mostly for small molecules on silicon and metals, r²SCAN+rVV10's energy from the gas was off by 0.38 eV on average (70% of their mean size), and too low in 16. These checks, and any counts of repeated searches, are from calculations in our DFT code, another code. The quickest 26 of 28 steps that were searched afresh in both codes had the same sort of outcome, though in one a search found only a part of the path. Their r²SCAN+rVV10 barriers and other energies differed by a mean 0.018 eV (under 2%), and by at most 0.05 eV but for two reaction energies (0.13 and 0.28 eV), whose searches probably found different products. The other 2 weren't compared. RPBE has no dispersion term, so can put a state that dispersion binds, as it does a large adsorbed molecule, far too high. The methods' agreement is therefore also counted without it."], "members": [{"member": "AlN(10-10), with one F on each top Al and one H on each top N; Al and NH₂", "note": "Its own record lists a doubt. Its path starts after some of the surface's atoms have changed their bonds, whose barrier wasn't calculated.", "r²SCAN+rVV10": 0.11, "HSE06-D3(BJ)": 0.18, "rev-vdW-DF2": 0.03, "RPBE": -0.04}, {"member": "AlN(10-10), with one OH on each top Al and one H on each top N; Al and NH₂", "note": "No saddle was found, and the barrier is unknown."}, {"member": "GaN(10-10), with one F on each top Ga and one H on each top N; Ga and NH₂", "note": "Its own record lists a doubt. Its path starts after some of the surface's atoms have changed their bonds, whose barrier wasn't calculated.", "r²SCAN+rVV10": 1.07, "HSE06-D3(BJ)": 1.22, "rev-vdW-DF2": 1.12, "RPBE": 1.21}, {"member": "GaN(10-10), with one NH₂ on each top Ga and one H on each top N; Ga and NH₂", "note": "Only a later part of the step has a saddle. Its path starts after some of the surface's atoms have changed their bonds, whose barrier wasn't calculated."}, {"member": "GaN(10-10), with one OH on each top Ga and one H on each top N; Ga and NH₂", "note": "Its own record lists a doubt. Its path starts after some of the surface's atoms have changed their bonds, whose barrier wasn't calculated.", "r²SCAN+rVV10": 1.09, "HSE06-D3(BJ)": 1.24, "rev-vdW-DF2": 1.14, "RPBE": 1.05}], "agreement": {"margin": 0.03, "all methods but RPBE": {"on_each_member's_sign": {"agree": 2, "disagree": 0, "too_close_to_tell": 1}, "on_each_pair's_order": {"agree": 2, "disagree": 0, "too_close_to_tell": 1}}, "all methods": {"on_each_member's_sign": {"agree": 2, "disagree": 1}, "on_each_pair's_order": {"agree": 2, "disagree": 0, "too_close_to_tell": 1}}, "HSE06-D3(BJ) against r²SCAN+rVV10": {"on_each_member's_sign": {"agree": 3, "disagree": 0}, "on_each_pair's_order": {"agree": 2, "disagree": 0, "too_close_to_tell": 1}, "mean_difference": 0.123, "mean_absolute_difference_as_percent_of_the_mean_size": 16.3, "mean_absolute_difference_in_changes_between_members_as_percent_of_their_mean_size": 8.2}, "rev-vdW-DF2 against r²SCAN+rVV10": {"on_each_member's_sign": {"agree": 2, "disagree": 0, "too_close_to_tell": 1}, "on_each_pair's_order": {"agree": 2, "disagree": 0, "too_close_to_tell": 1}, "mean_difference": 0.00667, "mean_absolute_difference_as_percent_of_the_mean_size": 7.9, "mean_absolute_difference_in_changes_between_members_as_percent_of_their_mean_size": 13.3}, "RPBE against r²SCAN+rVV10": {"on_each_member's_sign": {"agree": 2, "disagree": 1}, "on_each_pair's_order": {"agree": 2, "disagree": 0, "too_close_to_tell": 1}, "mean_difference": -0.0167, "mean_absolute_difference_as_percent_of_the_mean_size": 14.5, "mean_absolute_difference_in_changes_between_members_as_percent_of_their_mean_size": 29.6}}}, {"quantity": "the largest rise on the whole way from the reactants to the products, any desorption included, in eV", "methods_and_checks": ["Plane-wave PAW DFT on slabs in VASP 6.6.1, with no zero-point terms. A learned potential proposed the structures, r²SCAN+rVV10 converged them, and any other method is a single point on those. This sort of step hasn't been checked against measurements. Where 17 saddles from the same search were set against experiments, mostly for small molecules on silicon and metals, r²SCAN+rVV10's energy from the gas was off by 0.38 eV on average (70% of their mean size), and too low in 16. These checks, and any counts of repeated searches, are from calculations in our DFT code, another code. The quickest 26 of 28 steps that were searched afresh in both codes had the same sort of outcome, though in one a search found only a part of the path. Their r²SCAN+rVV10 barriers and other energies differed by a mean 0.018 eV (under 2%), and by at most 0.05 eV but for two reaction energies (0.13 and 0.28 eV), whose searches probably found different products. The other 2 weren't compared. RPBE has no dispersion term, so can put a state that dispersion binds, as it does a large adsorbed molecule, far too high. The methods' agreement is therefore also counted without it."], "members": [{"member": "AlN(10-10), with one F on each top Al and one H on each top N; Al and NH₂", "note": "Its own record lists a doubt. Its path starts after some of the surface's atoms have changed their bonds, whose barrier wasn't calculated.", "r²SCAN+rVV10": 1.25, "HSE06-D3(BJ)": 1.13, "rev-vdW-DF2": 1.15, "RPBE": 0.48}, {"member": "AlN(10-10), with one OH on each top Al and one H on each top N; Al and NH₂", "note": "No saddle was found, and the barrier is unknown."}, {"member": "GaN(10-10), with one F on each top Ga and one H on each top N; Ga and NH₂", "note": "Its own record lists a doubt. Its path starts after some of the surface's atoms have changed their bonds, whose barrier wasn't calculated. Once what leaves is taken away, F98 moves by 1.0 Å and bonds to Ga89. No path with both motions was calculated, and one may rise higher.", "r²SCAN+rVV10": 1.07, "HSE06-D3(BJ)": 1.22, "rev-vdW-DF2": 1.12, "RPBE": 1.21}, {"member": "GaN(10-10), with one NH₂ on each top Ga and one H on each top N; Ga and NH₂", "note": "Only a later part of the step has a saddle. Its path starts after some of the surface's atoms have changed their bonds, whose barrier wasn't calculated."}, {"member": "GaN(10-10), with one OH on each top Ga and one H on each top N; Ga and NH₂", "note": "Its own record lists a doubt. Its path starts after some of the surface's atoms have changed their bonds, whose barrier wasn't calculated.", "r²SCAN+rVV10": 1.09, "HSE06-D3(BJ)": 1.24, "rev-vdW-DF2": 1.14, "RPBE": 1.05}], "agreement": {"margin": 0.03, "all methods but RPBE": {"on_each_member's_sign": {"agree": 3, "disagree": 0}, "on_each_pair's_order": {"agree": 0, "disagree": 2, "too_close_to_tell": 1}}, "all methods": {"on_each_member's_sign": {"agree": 3, "disagree": 0}, "on_each_pair's_order": {"agree": 0, "disagree": 2, "too_close_to_tell": 1}}, "HSE06-D3(BJ) against r²SCAN+rVV10": {"on_each_member's_sign": {"agree": 3, "disagree": 0}, "on_each_pair's_order": {"agree": 0, "disagree": 2, "too_close_to_tell": 1}, "mean_difference": 0.06, "mean_absolute_difference_as_percent_of_the_mean_size": 12.3, "mean_absolute_difference_in_changes_between_members_as_percent_of_their_mean_size": 150.0}, "rev-vdW-DF2 against r²SCAN+rVV10": {"on_each_member's_sign": {"agree": 3, "disagree": 0}, "on_each_pair's_order": {"agree": 0, "disagree": 0, "too_close_to_tell": 3}, "mean_difference": 0.0, "mean_absolute_difference_as_percent_of_the_mean_size": 5.9, "mean_absolute_difference_in_changes_between_members_as_percent_of_their_mean_size": 83.3}, "RPBE against r²SCAN+rVV10": {"on_each_member's_sign": {"agree": 3, "disagree": 0}, "on_each_pair's_order": {"agree": 0, "disagree": 2, "too_close_to_tell": 1}, "mean_difference": -0.223, "mean_absolute_difference_as_percent_of_the_mean_size": 27.9, "mean_absolute_difference_in_changes_between_members_as_percent_of_their_mean_size": 505.6}}}, {"quantity": "the saddle's energy from the gas, in eV", "methods_and_checks": ["Plane-wave PAW DFT on slabs in VASP 6.6.1, with no zero-point terms. A learned potential proposed the structures, r²SCAN+rVV10 converged them, and any other method is a single point on those. This sort of step hasn't been checked against measurements. Where 17 saddles from the same search were set against experiments, mostly for small molecules on silicon and metals, r²SCAN+rVV10's energy from the gas was off by 0.38 eV on average (70% of their mean size), and too low in 16. These checks, and any counts of repeated searches, are from calculations in our DFT code, another code. The quickest 26 of 28 steps that were searched afresh in both codes had the same sort of outcome, though in one a search found only a part of the path. Their r²SCAN+rVV10 barriers and other energies differed by a mean 0.018 eV (under 2%), and by at most 0.05 eV but for two reaction energies (0.13 and 0.28 eV), whose searches probably found different products. The other 2 weren't compared. RPBE has no dispersion term, so can put a state that dispersion binds, as it does a large adsorbed molecule, far too high. The methods' agreement is therefore also counted without it."], "members": [{"member": "AlN(10-10), with one F on each top Al and one H on each top N; Al and NH₂", "note": "Its own record lists a doubt. Its path starts after some of the surface's atoms have changed their bonds, whose barrier wasn't calculated.", "r²SCAN+rVV10": -0.49, "HSE06-D3(BJ)": -0.33, "rev-vdW-DF2": -0.46, "RPBE": -0.22}, {"member": "AlN(10-10), with one OH on each top Al and one H on each top N; Al and NH₂", "note": "No saddle was found, and the barrier is unknown."}, {"member": "GaN(10-10), with one F on each top Ga and one H on each top N; Ga and NH₂", "note": "Its own record lists a doubt. Its path starts after some of the surface's atoms have changed their bonds, whose barrier wasn't calculated.", "r²SCAN+rVV10": 0.41, "HSE06-D3(BJ)": 0.65, "rev-vdW-DF2": 0.57, "RPBE": 0.98}, {"member": "GaN(10-10), with one NH₂ on each top Ga and one H on each top N; Ga and NH₂", "note": "Only a later part of the step has a saddle. Its path starts after some of the surface's atoms have changed their bonds, whose barrier wasn't calculated."}, {"member": "GaN(10-10), with one OH on each top Ga and one H on each top N; Ga and NH₂", "note": "Its own record lists a doubt. Its path starts after some of the surface's atoms have changed their bonds, whose barrier wasn't calculated.", "r²SCAN+rVV10": 0.3, "HSE06-D3(BJ)": 0.54, "rev-vdW-DF2": 0.45, "RPBE": 0.78}], "agreement": {"margin": 0.03, "all methods but RPBE": {"on_each_member's_sign": {"agree": 3, "disagree": 0}, "on_each_pair's_order": {"agree": 3, "disagree": 0}}, "all methods": {"on_each_member's_sign": {"agree": 3, "disagree": 0}, "on_each_pair's_order": {"agree": 3, "disagree": 0}}, "HSE06-D3(BJ) against r²SCAN+rVV10": {"on_each_member's_sign": {"agree": 3, "disagree": 0}, "on_each_pair's_order": {"agree": 3, "disagree": 0}, "mean_difference": 0.213, "mean_absolute_difference_as_percent_of_the_mean_size": 53.3, "mean_absolute_difference_in_changes_between_members_as_percent_of_their_mean_size": 8.9}, "rev-vdW-DF2 against r²SCAN+rVV10": {"on_each_member's_sign": {"agree": 3, "disagree": 0}, "on_each_pair's_order": {"agree": 3, "disagree": 0}, "mean_difference": 0.113, "mean_absolute_difference_as_percent_of_the_mean_size": 28.3, "mean_absolute_difference_in_changes_between_members_as_percent_of_their_mean_size": 14.4}, "RPBE against r²SCAN+rVV10": {"on_each_member's_sign": {"agree": 3, "disagree": 0}, "on_each_pair's_order": {"agree": 3, "disagree": 0}, "mean_difference": 0.44, "mean_absolute_difference_as_percent_of_the_mean_size": 110.0, "mean_absolute_difference_in_changes_between_members_as_percent_of_their_mean_size": 33.3}}}, {"quantity": "the adsorption energy, in eV", "methods_and_checks": ["Plane-wave PAW DFT on slabs in VASP 6.6.1, with no zero-point terms. A learned potential proposed the structures, r²SCAN+rVV10 converged them, and any other method is a single point on those. This sort of step hasn't been checked against measurements. Where 17 saddles from the same search were set against experiments, mostly for small molecules on silicon and metals, r²SCAN+rVV10's energy from the gas was off by 0.38 eV on average (70% of their mean size), and too low in 16. These checks, and any counts of repeated searches, are from calculations in our DFT code, another code. The quickest 26 of 28 steps that were searched afresh in both codes had the same sort of outcome, though in one a search found only a part of the path. Their r²SCAN+rVV10 barriers and other energies differed by a mean 0.018 eV (under 2%), and by at most 0.05 eV but for two reaction energies (0.13 and 0.28 eV), whose searches probably found different products. The other 2 weren't compared. RPBE has no dispersion term, so can put a state that dispersion binds, as it does a large adsorbed molecule, far too high. The methods' agreement is therefore also counted without it."], "members": [{"member": "AlN(10-10), with one F on each top Al and one H on each top N; Al and NH₂", "note": "Its own record lists a doubt. Its path starts after some of the surface's atoms have changed their bonds, whose barrier wasn't calculated.", "r²SCAN+rVV10": -0.59, "HSE06-D3(BJ)": -0.51, "rev-vdW-DF2": -0.5, "RPBE": -0.18}, {"member": "AlN(10-10), with one OH on each top Al and one H on each top N; Al and NH₂", "note": "Its own record lists a doubt.", "r²SCAN+rVV10": -0.81, "HSE06-D3(BJ)": -0.68, "rev-vdW-DF2": -0.72, "RPBE": -0.36}, {"member": "GaN(10-10), with one F on each top Ga and one H on each top N; Ga and NH₂", "note": "Its own record lists a doubt. Its path starts after some of the surface's atoms have changed their bonds, whose barrier wasn't calculated.", "r²SCAN+rVV10": -0.65, "HSE06-D3(BJ)": -0.57, "rev-vdW-DF2": -0.55, "RPBE": -0.23}, {"member": "GaN(10-10), with one NH₂ on each top Ga and one H on each top N; Ga and NH₂", "note": "Its own record lists a doubt. Its path starts with one bond already parted, for which no saddle was located. Its path starts after some of the surface's atoms have changed their bonds, whose barrier wasn't calculated.", "r²SCAN+rVV10": -0.7, "HSE06-D3(BJ)": -0.65, "rev-vdW-DF2": -0.66, "RPBE": -0.34}, {"member": "GaN(10-10), with one OH on each top Ga and one H on each top N; Ga and NH₂", "note": "Its own record lists a doubt. Its path starts after some of the surface's atoms have changed their bonds, whose barrier wasn't calculated.", "r²SCAN+rVV10": -0.79, "HSE06-D3(BJ)": -0.7, "rev-vdW-DF2": -0.69, "RPBE": -0.27}], "agreement": {"margin": 0.03, "all methods but RPBE": {"on_each_member's_sign": {"agree": 5, "disagree": 0}, "on_each_pair's_order": {"agree": 7, "disagree": 0, "too_close_to_tell": 3}}, "all methods": {"on_each_member's_sign": {"agree": 5, "disagree": 0}, "on_each_pair's_order": {"agree": 7, "disagree": 1, "too_close_to_tell": 2}}, "HSE06-D3(BJ) against r²SCAN+rVV10": {"on_each_member's_sign": {"agree": 5, "disagree": 0}, "on_each_pair's_order": {"agree": 8, "disagree": 0, "too_close_to_tell": 2}, "mean_difference": 0.086, "mean_absolute_difference_as_percent_of_the_mean_size": 12.1, "mean_absolute_difference_in_changes_between_members_as_percent_of_their_mean_size": 29.3}, "rev-vdW-DF2 against r²SCAN+rVV10": {"on_each_member's_sign": {"agree": 5, "disagree": 0}, "on_each_pair's_order": {"agree": 8, "disagree": 0, "too_close_to_tell": 2}, "mean_difference": 0.084, "mean_absolute_difference_as_percent_of_the_mean_size": 11.9, "mean_absolute_difference_in_changes_between_members_as_percent_of_their_mean_size": 22.4}, "RPBE against r²SCAN+rVV10": {"on_each_member's_sign": {"agree": 5, "disagree": 0}, "on_each_pair's_order": {"agree": 7, "disagree": 1, "too_close_to_tell": 2}, "mean_difference": 0.432, "mean_absolute_difference_as_percent_of_the_mean_size": 61.0, "mean_absolute_difference_in_changes_between_members_as_percent_of_their_mean_size": 62.1}}}, {"quantity": "the reaction energy, in eV", "methods_and_checks": ["Plane-wave PAW DFT on slabs in VASP 6.6.1, with no zero-point terms. A learned potential proposed the structures, r²SCAN+rVV10 converged them, and any other method is a single point on those. This sort of step hasn't been checked against measurements. Where 17 saddles from the same search were set against experiments, mostly for small molecules on silicon and metals, r²SCAN+rVV10's energy from the gas was off by 0.38 eV on average (70% of their mean size), and too low in 16. These checks, and any counts of repeated searches, are from calculations in our DFT code, another code. The quickest 26 of 28 steps that were searched afresh in both codes had the same sort of outcome, though in one a search found only a part of the path. Their r²SCAN+rVV10 barriers and other energies differed by a mean 0.018 eV (under 2%), and by at most 0.05 eV but for two reaction energies (0.13 and 0.28 eV), whose searches probably found different products. The other 2 weren't compared. RPBE has no dispersion term, so can put a state that dispersion binds, as it does a large adsorbed molecule, far too high. The methods' agreement is therefore also counted without it."], "members": [{"member": "AlN(10-10), with one F on each top Al and one H on each top N; Al and NH₂", "note": "Its own record lists a doubt. Its path starts after some of the surface's atoms have changed their bonds, whose barrier wasn't calculated.", "r²SCAN+rVV10": -0.96, "HSE06-D3(BJ)": -0.8, "rev-vdW-DF2": -0.92, "RPBE": -1.22}, {"member": "AlN(10-10), with one OH on each top Al and one H on each top N; Al and NH₂", "note": "Its own record lists a doubt.", "r²SCAN+rVV10": -1.33, "HSE06-D3(BJ)": -1.07, "rev-vdW-DF2": -1.26, "RPBE": -1.53}, {"member": "GaN(10-10), with one F on each top Ga and one H on each top N; Ga and NH₂", "note": "Its own record lists a doubt. Its path starts after some of the surface's atoms have changed their bonds, whose barrier wasn't calculated. It's to the lowest product found. The path's own is -0.14 eV in r²SCAN+rVV10.", "r²SCAN+rVV10": -0.48, "HSE06-D3(BJ)": -0.24, "rev-vdW-DF2": -0.43, "RPBE": -0.73}, {"member": "GaN(10-10), with one NH₂ on each top Ga and one H on each top N; Ga and NH₂", "note": "Its own record lists a doubt. Its path starts after some of the surface's atoms have changed their bonds, whose barrier wasn't calculated. It's to the lowest product found. The path's own is -0.58 eV in r²SCAN+rVV10. ", "r²SCAN+rVV10": -1.13, "HSE06-D3(BJ)": -0.89, "rev-vdW-DF2": -1.1, "RPBE": -1.41}, {"member": "GaN(10-10), with one OH on each top Ga and one H on each top N; Ga and NH₂", "note": "Its own record lists a doubt. Its path starts after some of the surface's atoms have changed their bonds, whose barrier wasn't calculated. It's to the lowest product found. The path's own is -0.17 eV in r²SCAN+rVV10.", "r²SCAN+rVV10": -0.64, "HSE06-D3(BJ)": -0.39, "rev-vdW-DF2": -0.59, "RPBE": -0.93}], "agreement": {"margin": 0.03, "all methods but RPBE": {"on_each_member's_sign": {"agree": 5, "disagree": 0}, "on_each_pair's_order": {"agree": 10, "disagree": 0}}, "all methods": {"on_each_member's_sign": {"agree": 5, "disagree": 0}, "on_each_pair's_order": {"agree": 10, "disagree": 0}}, "HSE06-D3(BJ) against r²SCAN+rVV10": {"on_each_member's_sign": {"agree": 5, "disagree": 0}, "on_each_pair's_order": {"agree": 10, "disagree": 0}, "mean_difference": 0.23, "mean_absolute_difference_as_percent_of_the_mean_size": 25.3, "mean_absolute_difference_in_changes_between_members_as_percent_of_their_mean_size": 9.6}, "rev-vdW-DF2 against r²SCAN+rVV10": {"on_each_member's_sign": {"agree": 5, "disagree": 0}, "on_each_pair's_order": {"agree": 10, "disagree": 0}, "mean_difference": 0.048, "mean_absolute_difference_as_percent_of_the_mean_size": 5.3, "mean_absolute_difference_in_changes_between_members_as_percent_of_their_mean_size": 4.1}, "RPBE against r²SCAN+rVV10": {"on_each_member's_sign": {"agree": 5, "disagree": 0}, "on_each_pair's_order": {"agree": 10, "disagree": 0}, "mean_difference": -0.256, "mean_absolute_difference_as_percent_of_the_mean_size": 28.2, "mean_absolute_difference_in_changes_between_members_as_percent_of_their_mean_size": 9.6}}}]}